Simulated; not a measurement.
{"molecule": "PH2(OSiMe3)", "what": "The cross section and rate for the ionisation of (trimethylsiloxy)phosphine by electrons, with its polarisability, in the gas", "formula": "C3H11OPSi", "ligands": {"OSiMe3": "trimethylsiloxo"}, "about": "Each species is calculated as one molecule in vacuum, in its lowest form found. Molecules are chosen to fill series, and some have never been made.", "series": ["The ions of MH2(OSiMe3), in the gas", "The ions of P(OSiMe3)X2, in the gas", "The ions of PH2X, in the gas"], "method": {"structure": "The lowest form found of the neutral, a singlet, from starts that the learned potential OrbMol-v2 proposed. It was relaxed in ωB97X-D3(BJ), in PySCF.", "cross_section": "The binary-encounter-Bethe (BEB) model of Kim and Rudd (Phys. Rev. A 50, 3954), a formula with no fitted constant, on the binding and kinetic energies of Hartree–Fock orbitals from PySCF 2.15.1. Those are in def2-TZVP. The level with the largest share (94%) of the orbital that ωB97X-D3(BJ)'s ion lacks is moved to ωB97M-V's vertical ionisation energy, as is any that lies above that, and the others keep Hartree–Fock's energies, which are often too deep. The rates depend strongly on those levels, so they're rougher than the peak. It's the total over all the ions that a collision gives, but leaves out excitation followed by autoionisation. Orbitals of like energies are listed together. Atoms beyond Ne have that basis uncontracted, and SBKJC core potentials, after Huo and Kim (Chem. Phys. Lett. 319, 576). Ionisation from those cores is left out.", "on_G₀W₀'s_levels": "The same sum, on ωB97X-D3(BJ)'s orbitals in that basis, with their binding energies from PySCF's G₀W₀ (density-fitted, by analytic continuation), and with no level moved. Each estimates a band of the photoelectron spectrum, without spin–orbit coupling, though beyond about 20 eV a real band often breaks up into satellites. Levels that DFT puts deeper than 40 eV only keep DFT's energies, and are marked so. A level's make-up is Löwdin's, in the free atoms' orbitals.", "dipole_and_polarisability": "ωB97M-V without its VV10 term, in PySCF, with all electrons in x2c-TZVPPall and diffuse functions. The polarisability is the electronic part alone, from the dipole in small static fields."}, "checks_against_measurements": ["On 13 measured peak cross sections of main-group molecules (etchants, CO2 and halides of Si, Ga, Ge and Sn), BEB on Hartree–Fock's levels is off by a mean of 1.54 Å² (20.6%), and it misses the limits that were set beforehand (20% in values, 50% in their differences, and 85% of those with the right sign). Its mean signed error is -9.8%, and its largest is 3.71 Å². Its differences between related molecules are 38% off, and 10 of the 11 that are clearly not zero have the right sign. On those 13, BEB on G₀W₀'s levels is off by 22.7%, and misses the limits too. On 7 more (alcohols, oxides of nitrogen and C2H2), which are too few to judge, the two are off by 12.5% and 20.6%, or 16.1% and 19.5% with a rough value for SiMe4.", "The rates, and the cross sections away from the peak, aren't checked.", "On 240 measured photoelectron bands up to 20 eV, of 50 small closed-shell molecules with no metal (matched in order), G₀W₀ is off by a mean of 0.24 eV (1.6%) and at most 1.0 eV, which passes the limit of 3% that was set beforehand. On 58 measured first bands of closed shells, many with heavy atoms, G₀W₀ is off by a mean of 0.15 eV (1.3%) and at most 0.5 eV, which passes the limit of 3% that was set beforehand. Radicals' aren't checked.", "On 16 measured polarisabilities (of hydrides, halides, three metallocenes and OsO4), ωB97M-V is off by a mean of 0.31 Å³ (3.6%), which passes the limit of 6% that was set beforehand, as do its trends. It had no case like this one, so this counts as unchecked."], "vertical_ionisation_energy_eV": {"ωB97M-V": 9.44, "PBE0-D3(BJ)": 9.22, "r²SCAN-D4": 9.03, "B2GP-PLYP-D3(BJ)": 9.35, "CCSD(T)": 9.49}, "Hartree–Fock_orbitals_[binding_eV,kinetic_eV,electrons]": [[9.9, 21.5, 2, "moved to the ionisation energy"], [11.6, 34.9, 2], [11.8, 31.2, 2], [12.9, 30.9, 2], [14.4, 35.4, 2], [14.6, 27.8, 6], [15.2, 30.0, 2], [15.3, 23.9, 2], [15.7, 32.2, 2], [16.0, 25.6, 2], [16.3, 35.5, 2], [18.7, 34.3, 2], [22.8, 24.1, 2], [25.2, 32.9, 4], [26.4, 28.9, 2], [36.6, 68.4, 2], [304.8, 435.9, 6], [559.3, 794.4, 2]], "BEB_cross_section_Å²": {"10 eV": 0.105, "12 eV": 0.544, "15 eV": 1.83, "20 eV": 5.62, "30 eV": 11.2, "50 eV": 15.7, "70 eV": 16.7, "100 eV": 16.2, "200 eV": 12.7, "500 eV": 7.4, "1000 eV": 4.46}, "its_peak": {"eV": 73, "Å²": 16.7}, "BEB_rate_coefficient_for_Maxwellian_electrons_m³_per_s": {"kT = 2 eV": {"value": 3.4e-16, "with_the_methods'_highest_and_lowest_ionisation_energies": [3.3e-16, 4.1e-16]}, "kT = 3 eV": {"value": 2.9e-15, "with_the_methods'_highest_and_lowest_ionisation_energies": [2.9e-15, 3.2e-15]}, "kT = 5 eV": {"value": 2e-14, "with_the_methods'_highest_and_lowest_ionisation_energies": [2e-14, 2.1e-14]}, "kT = 10 eV": {"value": 1.1e-13, "with_the_methods'_highest_and_lowest_ionisation_energies": [1.1e-13, 1.1e-13]}}, "on_G₀W₀'s_levels": {"G₀W₀_levels_[binding_eV,kinetic_eV,electrons,make-up]": [[9.6, 24.9, 2, "57% P 3p"], [10.7, 39.8, 2, "47% C 2p, 28% O 2p"], [11.0, 32.6, 2, "64% C 2p"], [12.0, 33.0, 2, "31% H 1s, 25% O 2p"], [13.2, 40.7, 2, "43% O 2p, 27% C 2p"], [13.8, 27.5, 4, "52% C 2p, 39% H 1s"], [13.8, 30.7, 2, "51% C 2p, 28% H 1s"], [14.2, 30.6, 2, "48% C 2p, 29% H 1s"], [14.5, 24.0, 2, "55% C 2p, 35% H 1s"], [14.7, 27.0, 2, "48% C 2p, 27% H 1s"], [14.9, 30.4, 2, "33% O 2p, 21% H 1s"], [15.0, 24.9, 2, "54% C 2p, 22% H 1s"], [17.1, 33.3, 2, "35% O 2p"], [20.4, 24.6, 2, "41% P 3s, 23% H 1s"], [22.3, 33.7, 4, "52% C 2s, 36% H 1s"], [23.2, 29.0, 2, "47% C 2s, 31% H 1s"], [30.9, 67.7, 2, "71% O 2s"], [279.0, 435.5, 6, "99% C 1s", "DFT's"], [522.9, 793.8, 2, "100% O 1s", "DFT's"]], "BEB_cross_section_Å²": {"10 eV": 0.0643, "12 eV": 0.633, "15 eV": 2.38, "20 eV": 6.79, "30 eV": 13.0, "50 eV": 17.7, "70 eV": 18.6, "100 eV": 17.9, "200 eV": 14.0, "500 eV": 8.07, "1000 eV": 4.86}, "its_peak": {"eV": 71, "Å²": 18.6}, "BEB_rate_coefficient_for_Maxwellian_electrons_m³_per_s": {"kT = 2 eV": 4e-16, "kT = 3 eV": 3.5e-15, "kT = 5 eV": 2.4e-14, "kT = 10 eV": 1.3e-13}, "agreement": "Its first level, at 9.61 eV, is 2% above ωB97M-V's vertical ionisation energy. Its peak is 11% above that on Hartree–Fock's levels, and its rate at kT = 3 eV is 20% above theirs."}, "in_ωB97M-V": {"dipole_moment_D": 1.77, "mean_polarisability_Å³": 13.7}, "atoms_in_ωB97X-D3(BJ)_Å": "P 0.000 0.000 0.000; H 0.411 -0.130 -1.363; H -0.702 1.212 -0.285; C -3.506 -2.697 -0.255; Si -2.525 -1.291 -0.977; C -3.540 0.273 -1.042; C -1.886 -1.718 -2.677; O -1.232 -1.067 0.057; H -2.894 -3.610 -0.191; H -4.388 -2.919 -0.877; H -3.856 -2.450 0.759; H -4.435 0.118 -1.666; H -3.876 0.571 -0.036; H -2.972 1.111 -1.475; H -1.313 -0.888 -3.118; H -2.727 -1.940 -3.354; H -1.235 -2.605 -2.645", "run_times": ["ωB97X-D3(BJ) relaxations of a neutral species, with its vibrations, and its single points in four functionals and with spin–orbit coupling, and its ions at that structure, its Hartree–Fock orbitals and its dipole in small fields, in PySCF (17 atoms): 491 s on 8 vCPUs (AMD EPYC).", "ωB97X-D3(BJ) single points of a neutral and its cation, with the neutral's Hartree–Fock orbitals and G0W0 levels, in PySCF (17 atoms): 122 s on 4 vCPUs (AMD EPYC)."]}